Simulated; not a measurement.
{"formula": "In7RhGeO8", "space_group": "F-43m", "property": "band gap under pressure", "method": {"name": "r²SCAN, from cells of slightly less and more volume with the shape and atoms relaxed, at 0 K", "program": "dft", "known_error": "In our tests of r²SCAN on nine mostly stiff crystals without moments, the gap's dE/d ln V was on average 1.0 eV from the measured one and its dE/dP 7 meV per GPa, though a soft crystal's error per GPa can be many times that."}, "notes": ["The remaining notes are on the crystal's structure and ground state.", "The gap of an oxide of Zn, Cd, In or tetravalent Sn in r²SCAN is often half the real one."], "structure": {"cell": {"a": 10.143}, "sites": [["In", "4a", 0, 0, 0], ["In", "24g", 0.4994, 0.25, 0.25], ["Rh", "4c", 0.25, 0.25, 0.25], ["Ge", "4b", 0.5, 0.5, 0.5], ["O", "16e", 0.6012, 0.6012, 0.6012], ["O", "16e", 0.8796, 0.8796, 0.8796]], "relaxed_in": "r²SCAN", "starting_structure": "a guess, made by putting other elements into another crystal's structure, and relaxing or resizing it with learned potentials"}, "values": {"gap_slope_with_pressure_meV_per_GPa": 22.8, "gap_slope_with_log_volume_eV": -2.94, "least_direct_gap_slope_with_log_volume_eV": -2.79, "hydrostatic_bulk_modulus_GPa": 129}, "ground_state": {"method": "r²SCAN", "program": "dft", "energy_above_hull_meV_per_atom": 0, "band_gap_eV": 1.11, "magnetic_order": "none"}, "notes_on_the_results": {"notes": ["With 2% less and more volume (steps of 0.02 in ln V), and the shape and atoms relaxed, the pressure changes by +2.70 and −2.45 GPa, which is a bulk modulus of 129 GPa.", "The r²SCAN gap changes by +59 meV when squeezed and by −58 meV when stretched, so dE/d ln V is −2.94 eV and dE/dP is 22.8 meV per GPa.", "The least direct gap changes by +56 meV when squeezed and by −55 meV when stretched, so its dE/d ln V is −2.79 eV and its dE/dP is 21.6 meV per GPa."]}, "run_times": {"this_property": ["r²SCAN relaxation in a fixed cell, 3 runs (17 atoms, 6×6×6 k-mesh): from 12 s (2 steps) to 17 s (3 steps) on 16 vCPUs (AMD EPYC), summing to 46 s.", "r²SCAN single point with band energies, 3 runs (17 atoms, 4×4×4 k-mesh, bands at 8 k-points): 12 s each on 4 vCPUs (AMD EPYC), summing to 36 s.", "Together these used 15 vCPU-minutes."]}}